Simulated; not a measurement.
{"formula": "BaMgSi", "space_group": "Pnma", "property": "Bader charges", "method": {"name": "r²SCAN, with Bader's analysis of the density", "program": "our DFT code", "known_error": "In our tests on over 100 crystals, our DFT code's and VASP's mean charges of an element differed by 0.01 e in the median, and by about 0.3 e at most, in perchlorates, where our DFT code's match a calculation with all the electrons."}, "notes": ["A Bader charge is not an oxidation state: in a salt it's usually smaller, and in an alloy it also counts how the atoms share the space.", "Our own script averages the atoms' charges, and gives any maximum of the density on a bond between two like atoms of a non-metal or metalloid to those atoms."], "caution": "The crystal's structure or ground state is in some doubt; see the notes after the results.", "structure": {"cell": {"a": 8.227, "b": 4.787, "c": 8.505}, "sites": [["Ba", "4c", 0.0125, 0.25, 0.18], ["Mg", "4c", 0.1411, 0.25, 0.5672], ["Si", "4c", 0.2989, 0.25, 0.8928]], "relaxed_in": "r²SCAN", "starting_structure": "a calculated one from the Open Quantum Materials Database"}, "values": {"mean_charges_e": {"Ba": 1.14, "Mg": 1.41, "Si": -2.55}, "mean_basin_volumes_Å3": {"Ba": 28.9, "Mg": 8.9, "Si": 46.0}}, "ground_state": {"method": "r²SCAN", "program": "our DFT code", "energy_above_hull_meV_per_atom": 53, "magnetic_order": "none"}, "notes_on_the_results": {"notes": ["The remaining notes are on the crystal's structure and ground state.", "The crystal lies 53 meV per atom above another structure of this formula, a measured one (COD 9008329) in space group P4/nmm.", "In r²SCAN, a gap as narrow as this crystal's is often half the real one, or less."]}, "run_times": {"this_property": ["Our DFT code, r²SCAN single point with Bader charges (12 atoms, 128 k-points): 18 s on 4 vCPUs (AMD EPYC)."]}}